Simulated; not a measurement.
{"formula": "C14H14Cu2I2N4", "space_group": "P-1", "property": "band gap under pressure", "method": {"name": "r²SCAN+rVV10, from cells of slightly less and more volume with the shape and atoms relaxed, at 0 K", "program": "dft", "known_error": "In our tests of r²SCAN on nine mostly stiff crystals without moments, the gap's dE/d ln V was on average 1.0 eV from the measured one and its dE/dP 7 meV per GPa, though a soft crystal's error per GPa can be many times that."}, "notes": ["Its molecules, chains or layers are only weakly bound to one another, so the modulus, and any slope per GPa, is rough.", "The slopes leave out spin–orbit coupling, which can change them.", "The remaining notes are on the crystal's structure and ground state.", "r²SCAN binds monovalent Cu in halides too weakly against divalent Cu and the metal, by 0.3 to 0.5 eV for each Cu atom in our tests against measurement. So it makes the real CuCl, CuBr and CuI unstable, and halides with less Cu too stable.", "r²SCAN+rVV10 puts Cu's and Ag's filled d levels too high, so such a compound's gap is typically 0.6 to 1.1 eV too narrow, and can close."], "caution": "Some of these results are doubtful; see the notes after them.", "structure": {"cell": {"a": 7.659, "b": 8.025, "c": 8.108, "alpha": 117.74, "beta": 89.98, "gamma": 109.75}, "sites": [["Cu", "2i", 0.1635, 0.397, 0.3694], ["C", "2i", 0.0423, 0.0198, 0.9226], ["C", "2i", 0.1561, 0.0117, 0.3183], ["C", "2i", 0.3165, 0.0589, 0.6138], ["C", "2i", 0.3119, 0.1197, 0.4789], ["C", "2i", 0.3869, 0.6605, 0.2271], ["C", "2i", 0.4676, 0.1754, 0.7657], ["C", "2i", 0.4669, 0.283, 0.4939], ["N", "2i", 0.099, 0.1061, 0.2519], ["N", "2i", 0.3831, 0.611, 0.3651], ["H", "2i", 0.0881, 0.182, 0.9673], ["H", "2i", 0.0874, 0.8461, 0.2553], ["H", "2i", 0.1635, 0.9744, 0.8992], ["H", "2i", 0.204, 0.9239, 0.5989], ["H", "2i", 0.2656, 0.5695, 0.1119], ["H", "2i", 0.477, 0.1387, 0.8774], ["H", "2i", 0.4749, 0.3228, 0.3825], ["I", "2i", 0.1418, 0.5501, 0.7432]], "relaxed_in": "r²SCAN+rVV10", "starting_structure": "a measured one from the Crystallography Open Database"}, "values": {"gap_slope_with_pressure_meV_per_GPa": -37.1, "gap_slope_with_log_volume_eV": 0.58, "least_direct_gap_slope_with_log_volume_eV": 0.12, "hydrostatic_bulk_modulus_GPa": 15.7}, "ground_state": {"method": "r²SCAN+rVV10", "program": "dft", "energy_above_hull_meV_per_atom": 225, "band_gap_eV": 1.27, "band_gap_with_spin_orbit_eV": 1.25, "magnetic_order": "none"}, "notes_on_the_results": {"notes": ["With 2% less and more volume (steps of 0.02 in ln V), and the shape and atoms relaxed, the pressure changes by +0.33 and −0.29 GPa, which is a bulk modulus of 15.7 GPa. Each 1% of volume changes a by 0.43%, b by 0.52% and c by 0.24%, and the angles too.", "The r²SCAN+rVV10 gap changes by −11 meV when squeezed and by +13 meV when stretched, so dE/d ln V is 0.58 eV and dE/dP is −37.1 meV per GPa.", "The least direct gap changes by −6 meV when squeezed and by −1 meV when stretched, so its dE/d ln V is 0.12 eV and its dE/dP is −7.6 meV per GPa. The two sides differ, so that slope is rough.", "A slope of under 1 eV in the volume is within the method's error, so even its sign is unsure."]}, "run_times": {"this_property": ["r²SCAN+rVV10 relaxation in a fixed cell, 11 runs (36 atoms, 100 k-points): from 19 s (1 step) to 76 s (9 steps) on 16 vCPUs (AMD EPYC), summing to 9.5 min.", "r²SCAN+rVV10 single point with band energies, 3 runs (36 atoms, 3×3×3 k-mesh, bands at 50 k-points): 10 to 14 s each on 16 vCPUs (AMD EPYC), summing to 38 s.", "Together these used 2.7 vCPU-hours."]}}